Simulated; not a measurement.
{"formula": "MgCdTe2", "space_group": "I-42d", "property": "Seebeck coefficient against doping and temperature", "of": {"carriers": "holes"}, "method": {"name": "Boltzmann equation at a constant relaxation time, on HSE06's bands with spin–orbit coupling, as our own script fitted them to its levels and r²SCAN's", "program": "The DFT code and BoltzTraP2 26.3.1"}, "notes": ["BoltzTraP2 interpolated the bands from 107 k-points that symmetry leaves distinct, and misses further points near the edges by about 1 meV.", "Each mass is that of one parabolic band with as many holes and the same conductivity or Seebeck coefficient.", "The values without an axis are for grains of all orientations side by side.", "While one sign of carrier conducts, the coefficient depends on how the relaxation time changes with energy, and not on its length. The second set of values has scattering in proportion to the density of states, which in doped crystals missed measurements by more, nearly always falling short, and sometimes had the wrong sign.", "The highest power factor is sought among the dopings of 10¹⁷ to 10²¹ per cm³ that give the coefficient the carriers' own sign, and leave the Fermi level within 0.5 eV of the gap.", "Doping only moves the Fermi level in the static crystal's bands, which is crude at 10²¹ per cm³. Phonon drag and polarons are left out, and whether the crystal can be so doped or so heated isn't calculated.", "The remaining notes are on the crystal's structure and ground state.", "The gap in r²SCAN+rVV10 is typically 20 to 30% too narrow, by our tests.", "With spin–orbit coupling a gap in r²SCAN+rVV10 is usually too narrow, so it needn't be nearer the real one than the gap without."], "caution": "Some of these results are doubtful; see the notes after them.", "values": {"net_doping_per_cm3": [1e+18, 1e+19, 1e+20, 1e+21], "seebeck_coefficient_microvolt_per_K": {"300 K": [506, 310, 134, 39], "600 K": [601, 403, 214, 78], "900 K": [659, 461, 268, 109]}, "seebeck_coefficient_with_scattering_by_density_of_states_microvolt_per_K": {"300 K": [450, 257, 92, 14], "600 K": [542, 345, 160, 35], "900 K": [596, 398, 207, 55]}, "seebeck_coefficient_by_axis_microvolt_per_K": {"a": {"300 K": [506, 310, 134, 39], "600 K": [601, 403, 214, 76], "900 K": [658, 460, 267, 106]}, "c": {"300 K": [505, 310, 134, 39], "600 K": [601, 403, 214, 81], "900 K": [661, 464, 271, 115]}}, "conductivity_over_relaxation_time_1e18_per_ohm_m_s": {"300 K": [0.04, 0.4, 3.9, 32], "600 K": [0.038, 0.37, 3.7, 31], "900 K": [0.035, 0.35, 3.4, 30]}, "conductivity_over_relaxation_time_by_axis_1e18_per_ohm_m_s": {"a": {"300 K": [0.04, 0.4, 3.9, 32], "600 K": [0.037, 0.37, 3.6, 31], "900 K": [0.035, 0.35, 3.4, 30]}, "c": {"300 K": [0.04, 0.4, 3.9, 32], "600 K": [0.038, 0.38, 3.7, 32], "900 K": [0.036, 0.35, 3.5, 31]}}, "fermi_level_below_the_valence_band_top_eV": {"300 K": [-0.08, -0.02, 0.06, 0.29], "600 K": [-0.23, -0.11, 0.03, 0.27], "900 K": [-0.4, -0.22, -0.03, 0.25]}, "conductivity_mass_in_electron_masses": {"300 K": [0.7, 0.71, 0.73, 0.89], "600 K": [0.75, 0.75, 0.77, 0.9], "900 K": [0.8, 0.8, 0.82, 0.94]}, "seebeck_mass_in_electron_masses": {"300 K": [1.1, 1.1, 1.1, 1.3], "600 K": [1.1, 1.1, 1.2, 1.3], "900 K": [1.2, 1.2, 1.2, 1.3]}, "highest_power_factor_over_relaxation_time_1e10_W_per_m_K2_s": {"300 K": 6.9, "600 K": 20, "900 K": 37}, "doping_at_that_power_factor_per_cm3": {"300 K": 1e+20, "600 K": 4e+20, "900 K": 7e+20}, "seebeck_coefficient_at_that_power_factor_microvolt_per_K": {"300 K": 131, "600 K": 127, "900 K": 131}, "gap_of_these_bands_eV": 2.17}, "structure": {"cell": {"a": 6.471, "c": 12.977}, "sites": [["Mg", "4a", 0, 0, 0], ["Cd", "4b", 0, 0, 0.5], ["Te", "8d", 0.2441, 0.25, 0.125]], "relaxed_in": "r²SCAN+rVV10", "starting_structure": "a calculated one from the Materials Project"}, "ground_state": {"method": "r²SCAN+rVV10", "program": "dft", "energy_above_hull_meV_per_atom": 3, "magnetic_order": "none"}, "notes_on_the_results": {"notes": ["The bands are r²SCAN's, corrected by a fit to HSE06's own levels at 35 k-points. Near the edges the fit misses a point that is left out of it by about 1 meV, on average.", "The bands have a gap of 2.17 eV, against a gap of 1.91 eV in r²SCAN with spin–orbit coupling.", "Within 0.3 eV of their top, the valence bands have maxima at Γ (one valley, shared by 2 bands)."], "on_the_method": {"known_error": "In our only tests with gaps over 1 eV in r²SCAN, on three oxides and TiCoSb, whose gaps reach 2.2 eV, it fell short of all 14 measured coefficients, typically by a third."}}, "run_times": {"this_property": ["r²SCAN single point, 2 runs (8 atoms): 8 s (32 k-points) and 11 s (147 k-points) on 4 vCPUs (AMD EPYC).", "r²SCAN single point with band energies, 2 runs (8 atoms, 32 k-points): 6 s (bands at 3 k-points) and 11 s (bands at 39 k-points) on 4 vCPUs (AMD EPYC).", "r²SCAN+SOC single point with band energies, 3 runs (8 atoms, 32 k-points): from 18 s (bands at 20 k-points) to 36 s (bands at 70 k-points) on 16 vCPUs (AMD EPYC), summing to 78 s.", "r²SCAN+SOC single point with band energies, 2 runs (8 atoms, 32 k-points): 22 s (bands at 3 k-points) and 22 s (bands at 5 k-points) on 4 vCPUs (AMD EPYC).", "Gaussian-process model of a hybrid's correction to the bands, 3 runs: 1 s each on 4 vCPUs, summing to 3 s.", "HSE06+SOC single point with band energies, 2 runs (8 atoms, 16 k-points, light settings): 4.6 min (bands at 12 k-points) and 5.1 min (bands at 18 k-points) on 16 vCPUs (AMD EPYC).", "BoltzTraP2, band interpolation and Boltzmann transport (8 atoms, 14 bands, 107 irreducible k-points): 7 s on 4 vCPUs (Intel Xeon).", "BoltzTraP2, band interpolation and search for valleys (8 atoms, 14 bands, 107 irreducible k-points): 6 s on 4 vCPUs (Intel Xeon).", "Together these used 3.0 vCPU-hours."]}}